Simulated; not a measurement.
{"formula": "Zr3Ir2Si3", "space_group": "Cmcm", "property": "electric field gradients and quadrupole couplings", "method": {"name": "r²SCAN", "program": "dft", "known_error": "These runs use's own PAW data, which differ from the ground state's."}, "notes": ["The gradients are for atoms at rest. Vzz is the tensor's principal value of largest size. A coupling is the size of eQVzz/h, for the isotope's tabulated quadrupole moment Q (Stone, IAEA, INDC(NDS)-0833, 2021). A site's number counts its element's sites in the structure's order.", "Spin–orbit coupling is left out, which can move the gradients at and beside Ir. In our tests it moved some heavy elements' by next to nothing, and Bi's in Bi₂Se₃ by over half."], "caution": "Some of these results are doubtful; see the notes after them.", "structure": {"cell": {"a": 3.948, "b": 10.372, "c": 12.998}, "sites": [["Zr", "4c", 0, 0.1406, 0.25], ["Zr", "8f", 0, 0.4289, 0.1182], ["Ir", "8f", 0, 0.2784, 0.5827], ["Si", "4c", 0, 0.8404, 0.25], ["Si", "8f", 0, 0.1033, 0.042]], "relaxed_in": "r²SCAN", "starting_structure": "a guess, made by putting other elements into another crystal's structure, and relaxing or resizing it with learned potentials"}, "values": {"sites": {"Zr1": {"Vzz_1e21_V_per_m2": -5.81, "asymmetry": 0.14, "isotope": "91Zr", "quadrupole_coupling_size_MHz": 24.7, "highest_NQR_line_MHz": 7.39}, "Zr2": {"Vzz_1e21_V_per_m2": 3.58, "asymmetry": 0.47, "isotope": "91Zr", "quadrupole_coupling_size_MHz": 15.2, "highest_NQR_line_MHz": 4.4}, "Ir": {"Vzz_1e21_V_per_m2": -6.44, "asymmetry": 0.97, "isotope": "191Ir", "quadrupole_coupling_size_MHz": 127, "highest_NQR_line_MHz": 72.9}, "Si1": {"Vzz_1e21_V_per_m2": -1.72, "asymmetry": 0.84}, "Si2": {"Vzz_1e21_V_per_m2": 1.81, "asymmetry": 0.69}}}, "ground_state": {"method": "r²SCAN", "program": "dft", "energy_above_hull_meV_per_atom": 41, "magnetic_order": "none"}, "notes_on_the_results": {"notes": ["By Löwdin's projections in the DFT code, Ir's d orbitals hold 8.07 electrons, and dxy + dx²−y² − (dxz + dyz)/2 − dz² is −0.01, with z along the axis of Vzz. These counts move charge from anions to cations, so they compare only between sites with like neighbours, and to about 0.03 electron. A positive imbalance makes Vzz more positive, but uneven p orbitals, which aren't counted, often outweigh it.", "The gradient at Ir is less sure than the known error says.", "At Zr1, Zr2, Si1 and Si2, a coarser mesh of k-points may change the gradient by up to a quarter, or by 0.04 × 10²¹ V/m² where it is small.", "Where the asymmetry is near 1, Vzz's sign and axis say little."]}, "run_times": {"this_property": ["r²SCAN single point with electric field gradients (16 atoms, 768 k-points): 69 s on 4 vCPUs (Intel Xeon).", "r²SCAN single point with electric field gradients on a coarser k-mesh as a check (16 atoms, 450 k-points): 84 s on 4 vCPUs (Intel Xeon).", "r²SCAN single point (16 atoms, 450 k-points): 18 s on 16 vCPUs (AMD EPYC).", "Together these used 15 vCPU-minutes."]}}